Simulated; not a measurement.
{"series": "Selective deposition: each precursor on amorphous TiO₂ with 4.1 OH per nm²", "what_changes": "the precursor", "about": "These values are gathered from the members' own records, and the series may have further members that aren't given here. A pair of members is compared in the methods that have both. The methods disagree on it if two put it in opposite orders, each by more than any stated margin, and it's otherwise too close to tell if one is within that margin. Signs are counted likewise. A percentage is null where the mean size is within the margin. Agreement between methods doesn't show that they're right.", "quantities": [{"quantity": "the whole molecule's adsorption energy, in eV", "methods_and_checks": ["Plane-wave PAW DFT on slabs in the DFT code. Learned potentials proposed the structures, r²SCAN+rVV10 converged them, and any other method is a single point on those. Energies have no zero-point terms. The fastest of the searched reactions is taken for each member, by transition-state theory at 250 °C and 10 Pa, so its sort can change along the series. No rate can exceed the gas's collisions with a site. A star marks what is bound to the surface, and an amorphous face is one small patch, whose sites may not be typical. A product can fall back until its by-product leaves, or until a further step uses it up, which is assumed to take a second. An H atom that splits off an arriving molecule on a metal is assumed not to return. This method's transition states missed our check against measurements: r²SCAN+rVV10 put 18 of 19, mostly of small molecules on silicon and metals, lower against the gas than experiments do, and was off by 0.38 eV on average (76% of their mean size, or 3.7 decades in a rate at 250 °C), and rev-vdW-DF2 by 0.30 eV (59%). A second check judged r²SCAN+rVV10's mean errors by pass marks that we fixed beforehand. Its measurements are mostly of small molecules, and its desorptions mostly of weakly bound ones, near 200 K. The 55 free-energy barriers to desorption from metals were 22% off, mostly too high, which passes, but is no better than guessing one value for all (rev-vdW-DF2 was 30% off, mostly too low, and misses). Without Au and Ag r²SCAN+rVV10's error is 32%, which would miss. The 31 on bare oxides and graphite were 18% off, which passes (rev-vdW-DF2 was 29% off, and misses). The 20 prefactors of desorption were 1.5 decades off, mostly too high, which only just passes, but is no better than guessing one value for all. The 16 free-energy barriers to a first reaction on metals were 26% off, mostly too low, which misses (rev-vdW-DF2 was 26% off, mostly too low, and misses). The 14 free-energy barriers to a layer's decomposition on metals were 51% off, mostly too high, which misses, and is no better than guessing one value for all (rev-vdW-DF2 was 50% off, and misses). The worst was four times too high, in a perfect layer that left its fragments no free site, and 3 more layers gave no value. The 10 chances that a precursor reacts at a collision were 4.2 decades off, too high in 8, which misses, and is no better than guessing one value for all (rev-vdW-DF2 was 4.0 decades off, too high in 8, and misses). About half of those references are our estimates from the dose that saturates a face, whereas the calculation is for its best site. The 12 chances that H₂ or CH₄ reacts at a collision with a metal were 1.6 decades off, too high in 12, which passes (rev-vdW-DF2 was 1.0 decades off, too high in 10, and passes). The 43 full layers' densities were 27% off, which misses. On metals the outcome was right for 42 of 43 molecules that react on heating, and 18 of 27 that leave whole, which misses. Another 5 of its slowest cases hadn't ended. No rate was checked for a precursor of Mo, Ru or Hf, on a native oxide, or for any precursor on a layer. These are calculated steps on ideal slabs, and no forecast of whether or where a film grows, even where the methods agree. A rule that we built on such steps called 22 of 50 published cases of selective deposition rightly (44%), where always saying “no selectivity” gets 25."], "members": [{"member": "Hf(MeCp)₂Me(OMe) [methoxo(methyl)bis(methylcyclopentadienyl)hafnium]", "r²SCAN+rVV10": -1.63, "rev-vdW-DF2": -1.32, "optB88-vdW": -1.68, "HSE06-D3(BJ)": -1.79, "ωB97M-V": -1.75}, {"member": "Hf(MeCp)₂Me₂ [dimethylbis(methylcyclopentadienyl)hafnium]", "r²SCAN+rVV10": -1.21, "rev-vdW-DF2": -1.04, "optB88-vdW": -1.44, "HSE06-D3(BJ)": -1.52, "ωB97M-V": -1.31}, {"member": "Hf(NO₃)₄ [tetrakis(nitrato)hafnium]", "r²SCAN+rVV10": -1.83, "rev-vdW-DF2": -1.43, "optB88-vdW": -1.72, "HSE06-D3(BJ)": -1.73, "ωB97M-V": -1.85}, {"member": "Hf(OiPr)₄ [tetraisopropoxohafnium]", "r²SCAN+rVV10": -3.03, "rev-vdW-DF2": -2.46, "optB88-vdW": -3.02, "HSE06-D3(BJ)": -2.99, "ωB97M-V": -3.09}, {"member": "Hf(OtBu)₄ [tetrakis(tert-butoxo)hafnium]", "note": "The bound molecule comes within 2.7 Å of its periodic image, so its energy includes that contact.", "r²SCAN+rVV10": -2.47, "rev-vdW-DF2": -2.01, "optB88-vdW": -2.66, "HSE06-D3(BJ)": -2.66, "ωB97M-V": -2.58}, {"member": "HfCl₄ [hafnium tetrachloride]", "r²SCAN+rVV10": -2.11, "rev-vdW-DF2": -1.74, "optB88-vdW": -1.96, "HSE06-D3(BJ)": -2.34, "ωB97M-V": -2.22}, {"member": "HfCp(NMe₂)₃ [(cyclopentadienyl)tris(dimethylamido)hafnium]", "note": "The bound molecule has a bond far longer than in the gas (Hf–N, by 24%), so it's only loosely called whole.", "r²SCAN+rVV10": -1.87, "rev-vdW-DF2": -1.44, "optB88-vdW": -1.85, "HSE06-D3(BJ)": -1.97}, {"member": "HfCp(OMe)₃ [(cyclopentadienyl)trimethoxohafnium]", "r²SCAN+rVV10": -2.39, "rev-vdW-DF2": -1.87, "optB88-vdW": -2.23, "HSE06-D3(BJ)": -2.25, "ωB97M-V": -2.4}, {"member": "HfCpCl₃ [trichloro(cyclopentadienyl)hafnium]", "r²SCAN+rVV10": -1.82, "rev-vdW-DF2": -1.45, "optB88-vdW": -1.7, "HSE06-D3(BJ)": -2.02, "ωB97M-V": -1.93}, {"member": "HfCp₂Me₂ [bis(cyclopentadienyl)dimethylhafnium]", "r²SCAN+rVV10": -1.09, "rev-vdW-DF2": -0.9, "optB88-vdW": -1.25, "ωB97M-V": -1.21}, {"member": "HfI₄ [hafnium tetraiodide]", "r²SCAN+rVV10": -2.26, "rev-vdW-DF2": -1.84, "optB88-vdW": -2.1, "HSE06-D3(BJ)": -2.77, "ωB97M-V": -2.44}, {"member": "Mo(CO)₆ [hexacarbonylmolybdenum]", "optB88-vdW": -0.84, "HSE06-D3(BJ)": -0.93, "ωB97M-V": -0.74}, {"member": "Mo(MeCp)(CO)₂(NO) [dicarbonyl(methylcyclopentadienyl)(nitrosyl)molybdenum]", "note": "D3's coefficients for Mo switch near these structures, by a step of about 0.08 eV for each such atom, so HSE06-D3(BJ)'s values are less sure.", "rev-vdW-DF2": -0.8, "optB88-vdW": -1.12, "HSE06-D3(BJ)": -1.21, "ωB97M-V": -1.14}, {"member": "Mo(cht)(CO)₃ [tricarbonyl(cycloheptatriene)molybdenum]", "note": "The loss of its triene wasn't among the sorts that were searched, and might be faster than any that is given.", "r²SCAN+rVV10": -1.1, "rev-vdW-DF2": -0.88, "optB88-vdW": -1.19, "HSE06-D3(BJ)": -1.25, "ωB97M-V": -1.1}, {"member": "MoCl₅ [molybdenum pentachloride]", "note": "One of the face's protons moved to, or well towards, another atom under the bound molecule. The binding includes that, and no barrier to it was searched for. D3's coefficients for Mo switch near these structures, by a step of about 0.08 eV for each such atom, so HSE06-D3(BJ)'s values are less sure.", "r²SCAN+rVV10": -1.52, "rev-vdW-DF2": -1.21, "optB88-vdW": -1.39, "HSE06-D3(BJ)": -1.62}, {"member": "MoCp₂H₂ [bis(cyclopentadienyl)dihydridomolybdenum]", "r²SCAN+rVV10": -1.33, "rev-vdW-DF2": -1.21, "optB88-vdW": -1.51, "HSE06-D3(BJ)": -1.59}, {"member": "MoF₆ [molybdenum hexafluoride]", "r²SCAN+rVV10": -1.05, "optB88-vdW": -0.77, "HSE06-D3(BJ)": -0.86, "ωB97M-V": -0.97}, {"member": "MoOCl₄ [tetrachlorooxomolybdenum]", "note": "D3's coefficients for Mo switch near these structures, by a step of about 0.08 eV for each such atom, so HSE06-D3(BJ)'s values are less sure.", "r²SCAN+rVV10": -1.25, "rev-vdW-DF2": -0.98, "HSE06-D3(BJ)": -1.35, "ωB97M-V": -1.28}, {"member": "MoOF₄ [tetrafluorooxomolybdenum]", "r²SCAN+rVV10": -1.49, "rev-vdW-DF2": -1.13, "optB88-vdW": -1.3, "HSE06-D3(BJ)": -1.38, "ωB97M-V": -1.44}, {"member": "MoO₂(acac)₂ [bis(acetylacetonato)dioxomolybdenum]", "note": "The lowest pose, at -1.94 eV in r²SCAN+rVV10, has one of the molecule's own bonds open. It isn't taken as the bound molecule, as a reaction's path opens such a bond on its way. That can be easy, and a molecule that settles in that pose is held more firmly, and may face higher barriers, than is given. D3's coefficients for Mo switch near these structures, by a step of about 0.13 eV for each such atom, so HSE06-D3(BJ)'s values are less sure.", "r²SCAN+rVV10": -1.78, "rev-vdW-DF2": -1.52, "optB88-vdW": -1.87, "HSE06-D3(BJ)": -1.94, "ωB97M-V": -1.71}, {"member": "MoO₂Br₂ [dibromodioxomolybdenum]", "note": "D3's coefficients for Mo switch near these structures, by a step of about 0.09 eV for each such atom, so HSE06-D3(BJ)'s values are less sure.", "r²SCAN+rVV10": -1.4, "rev-vdW-DF2": -1.0, "optB88-vdW": -1.2, "HSE06-D3(BJ)": -1.32, "ωB97M-V": -1.38}, {"member": "MoO₂Cl₂ [dichlorodioxomolybdenum]", "note": "D3's coefficients for Mo switch near these structures, by a step of about 0.09 eV for each such atom, so HSE06-D3(BJ)'s values are less sure.", "r²SCAN+rVV10": -1.39, "rev-vdW-DF2": -1.07, "optB88-vdW": -1.27, "HSE06-D3(BJ)": -1.43, "ωB97M-V": -1.32}, {"member": "Ru(C₆H₆)(chd) [(benzene)(1,3-cyclohexadiene)ruthenium]", "r²SCAN+rVV10": -1.12, "rev-vdW-DF2": -0.97, "optB88-vdW": -1.28, "HSE06-D3(BJ)": -1.31}, {"member": "Ru(EtCp)(NC₄H₄) [(ethylcyclopentadienyl)(pyrrolyl)ruthenium]", "r²SCAN+rVV10": -1.77, "rev-vdW-DF2": -1.54, "optB88-vdW": -1.85, "HSE06-D3(BJ)": -1.91, "ωB97M-V": -1.83}, {"member": "Ru(acac)₃ [tris(acetylacetonato)ruthenium]", "note": "The lowest pose, at -1.76 eV in r²SCAN+rVV10, has one of the molecule's own bonds open. It isn't taken as the bound molecule, as a reaction's path opens such a bond on its way. That can be easy, and a molecule that settles in that pose is held more firmly, and may face higher barriers, than is given. D3's coefficients for Ru switch near these structures, by a step of about 0.11 eV for each such atom, so HSE06-D3(BJ)'s values are less sure.", "r²SCAN+rVV10": -1.51, "rev-vdW-DF2": -1.23, "optB88-vdW": -1.69, "HSE06-D3(BJ)": -1.7}, {"member": "Ru(chd)(CO)₃ [tricarbonyl(1,3-cyclohexadiene)ruthenium]", "r²SCAN+rVV10": -0.93, "rev-vdW-DF2": -0.81, "optB88-vdW": -1.12, "HSE06-D3(BJ)": -1.12, "ωB97M-V": -0.96}, {"member": "Ru(cymene)(chd) [(1,3-cyclohexadiene)(p-cymene)ruthenium]", "r²SCAN+rVV10": -1.29, "rev-vdW-DF2": -1.13, "optB88-vdW": -1.56, "HSE06-D3(BJ)": -1.56}, {"member": "Ru(dmbd)(CO)₃ [tricarbonyl(2,3-dimethylbutadiene)ruthenium]", "rev-vdW-DF2": -0.81, "optB88-vdW": -1.17, "HSE06-D3(BJ)": -1.2, "ωB97M-V": -1.06}, {"member": "Ru(dmpd)₂ [bis(2,4-dimethylpentadienyl)ruthenium]", "r²SCAN+rVV10": -1.3, "rev-vdW-DF2": -1.1, "optB88-vdW": -1.48}, {"member": "Ru(tmm)(CO)₃ [tricarbonyl(trimethylenemethane)ruthenium]", "r²SCAN+rVV10": -0.84, "rev-vdW-DF2": -0.67, "optB88-vdW": -0.98, "HSE06-D3(BJ)": -1.03, "ωB97M-V": -0.87}, {"member": "RuCpEt(CO)₂ [dicarbonyl(cyclopentadienyl)(ethyl)ruthenium]", "note": "D3's coefficients for Ru switch near these structures, by a step of about 0.11 eV for each such atom, so HSE06-D3(BJ)'s values are less sure.", "r²SCAN+rVV10": -0.97, "rev-vdW-DF2": -0.82, "optB88-vdW": -1.16, "HSE06-D3(BJ)": -1.17, "ωB97M-V": -1.04}, {"member": "RuCp₂ [bis(cyclopentadienyl)ruthenium]", "r²SCAN+rVV10": -1.06, "rev-vdW-DF2": -0.93, "optB88-vdW": -1.19, "HSE06-D3(BJ)": -1.24}, {"member": "RuO₄ [ruthenium tetroxide]", "note": "D3's coefficients for Ru switch near these structures, by a step of about 0.08 eV for each such atom, so HSE06-D3(BJ)'s values are less sure.", "r²SCAN+rVV10": -0.72, "rev-vdW-DF2": -0.45, "optB88-vdW": -0.6, "HSE06-D3(BJ)": -0.6, "ωB97M-V": -0.59}, {"member": "Ti(NMe₂)₄ [tetrakis(dimethylamido)titanium]", "r²SCAN+rVV10": -1.97, "rev-vdW-DF2": -1.49, "optB88-vdW": -1.86, "HSE06-D3(BJ)": -1.93, "ωB97M-V": -1.97}, {"member": "TiCl₄ [titanium tetrachloride]", "note": "The bound molecule has a bond far longer than in the gas (Ti–Cl, by 22%), so it's only loosely called whole.", "r²SCAN+rVV10": -1.56, "rev-vdW-DF2": -1.23, "optB88-vdW": -1.43, "HSE06-D3(BJ)": -1.8, "ωB97M-V": -1.59}]}, {"quantity": "the energy of the fastest reaction's top, from the reactants, in eV"}, {"quantity": "the fastest reaction's barrier from the bound molecule, in eV"}, {"quantity": "the fastest reaction's effective free-energy barrier G at 250 °C and 10 Pa, in eV, such that its rate for a site is (kT/h) exp(−G/kT)"}]}